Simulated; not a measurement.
{"formula": "Ga(SO4)F", "space_group": "C2/c", "property": "spin–orbit splittings at the band edges", "method": {"name": "r²SCAN with spin–orbit coupling", "program": "dft", "known_error": "In our tests on 11 semiconductors with no atom heavier than tellurium, r²SCAN's split-off energies were typically 5% under the measured ones (in Carrier and Wei, arXiv:cond-mat/0403409), while its gaps are usually too narrow, and its spin splittings have had only one test against measurement (Sakano et al., arXiv:1205.3005)."}, "notes": ["The bands, and so the gap, were made self-consistent with spin–orbit coupling, with no atom moved.", "The crystal has an inversion, which with time reversal keeps every level twofold, so no band's spins are split.", "The remaining notes are on the crystal's structure and ground state.", "The gap in r²SCAN is typically 20 to 30% too narrow, by our tests."], "values": {"r²SCAN_gap_without_the_coupling_eV": 4.97, "r²SCAN_gap_with_the_coupling_eV": 4.97, "valence_top_at": "Γ", "conduction_bottom_at": "Γ", "valence_spin_splitting_meV": 0, "valence_spin_splitting_coefficient_α_eV_Å": 0, "conduction_spin_splitting_meV": 0, "conduction_spin_splitting_coefficient_α_eV_Å": 0}, "structure": {"cell": {"a": 7.17, "b": 7.021, "c": 7.179, "beta": 119.77}, "sites": [["Ga", "4c", 0.25, 0.25, 0], ["S", "4e", 0, 0.1336, 0.25], ["O", "8f", 0.0986, 0.261, 0.1606], ["O", "8f", 0.1662, 0.0156, 0.4229], ["F", "4e", 0, 0.6639, 0.25]], "relaxed_in": "r²SCAN", "starting_structure": "a calculated one, made by putting other elements into a structure from the Materials Project or the Crystallography Open Database and relaxing it with the learned potential PET-OMat"}, "ground_state": {"method": "r²SCAN", "program": "dft", "energy_above_hull_meV_per_atom": 0, "magnetic_order": "none"}, "notes_on_the_results": {"notes": ["Without the coupling, neither edge is a threefold level that lies clear of the other bands, so no split-off energy is given."]}, "run_times": {"this_property": ["r²SCAN+SOC single point with band energies (14 atoms, 72 k-points, with a search for the band edges over many further k-points): 14 s on 16 vCPUs (AMD EPYC)."]}}